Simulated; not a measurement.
{"step": "AlH(CH3)2* → Al(CH3)2* + H*", "covered_by": "F*, 21 in the cell, or 15.0 a nm²", "face": "Al₃Ti(110)", "about": "Part of a network of reactions for the thermal atomic layer deposition of Al3Ti on itself. The slab was cut from the crystal at rev-vdW-DF2's lattice (a = 3.833, c = 8.610 Å), and is 8.1 Å thick, with its lowest 57% of atoms held and Al outermost. In rev-vdW-DF2 it had the lowest surface energy of 23 endings of 9 low-index faces that aren't polar, each in its smallest cell, at chemical potentials midway between those of the film's equilibria with its two neighbouring solids. In rev-vdW-DF2's tests of this slab with Cl, CO and an adatom, a finer k-mesh than the energies' moved an energy of adsorption by up to 0.03 eV (1.9%), a wider cell (where the site was the same) by 0.007 eV (0.5%), and more held layers by 0.07 eV (4.5%), where the percentages are of those energies' mean size.", "method": "Plane-wave PAW DFT in our DFT code. rev-vdW-DF2 made the structures and vibrations, from starts that learned potentials proposed, and r²SCAN+rVV10, optB88-vdW and RPBE are single points on those structures. optB88-vdW is close kin to rev-vdW-DF2, so their agreement shows little. RPBE has no dispersion, so it binds large fragments too weakly, to the slab and to each other. A star marks what is adsorbed. Energies are electronic, with no zero-point energy unless they say so. PET-MAD ran with D3 dispersion. The slab is Al66Ti18, with its lowest 48 atoms held, in a cell of 1.40 nm² by 27.5 Å, with a dipole correction. Its k-mesh is 2×2 shifted for structures and 3×3 shifted for energies, which are extrapolated from a Gaussian smearing of 0.2 eV. Each energy had a search for lower electronic states. rev-vdW-DF2's also tested for a magnet, and the other methods have spin only where it found one. In a bond or a structure the slab's atoms are marked (s) and the layer's (l), and z is from the slab's highest atom under the layer alone. Atoms count as bonded within 1.22 times the sum of their covalent radii plus 0.1 Å, and hollows of different stacking aren't told apart. Wavenumbers are with the slab held still, so by the reduced mass the stretch of a bond to one of its atoms is too low, by up to about half where that atom is much the lighter. The layer is held still too, so the stretch of a heavy atom's bond to one of its light atoms can be several times too low. The layer's copies are spectators, and whatever the equation names is added to them. Every structure has that same count, which stay whole on the slab but are arranged anew, and its energy is taken against the layer alone, as its own search arranged it, which needn't be the lowest way. What is added can squeeze the spectators into the rest of a small cell, which can cost more than on a wide face at this coverage. Only a metal atom that is added, bare or in a complex, may bond to spectators, and not if one of its ligands is their like. Any other bond to one counts as another species, and so as another step. Whether such a layer would form, or last at a process's temperature, isn't tested here. Each reactant and product is at its lowest found, in a cell of its own with the whole layer. But AlH(CH3)2* was sought by landing the free molecule, so a lower form may lie behind a barrier. A path may pass through such a form, and the values still count from the given one.", "the_layer_alone_in_rev-vdW-DF2": {"copies_by_their_bonds": {"F to 2 Al": 16, "F to 1 Al and 1 Ti": 4, "F to 2 Al and 1 Ti": 1}, "it_rebuilds_the_face": "It moves atoms of the slab by up to about 1.3 Å."}, "search": "The learned potential PET-MAD began 18 scans and 40 guesses with the bonds half made, tried tops in 64 further arrangements of the spectators, and refined the lowest. DFT tried 3 of its lowest paths, and a lower one may exist. Moves between sites, of the spectators too, are taken to be faster than the step.", "known_errors": ["Against 15 barriers of small molecules on Ru, Rh, Ir and NiAl, derived from measurements (three are those of functionals that match molecular beams, one of them RPBE), the mean absolute error was 0.41 eV (46% of the mean size) in rev-vdW-DF2, 0.50 (55%) in r²SCAN+rVV10, 0.35 (39%) in optB88-vdW and 0.16 (18%) in RPBE. On average rev-vdW-DF2 put the 7 from the gas 0.56 eV (77%) too low, the 5 splittings on the surface 0.29 eV (31%) too low and the 3 recombinations 0.28 eV (22%) too high. In rev-vdW-DF2, 29 differences between them of over 0.2 eV (0.87 on average) were 58% off, and 86% had the right sign. So rev-vdW-DF2 missed our pass mark (0.2 eV and 25%, with differences under 50% off and 85% right in sign). RPBE met it. Trends between faces are barely tested. No measured case had a halogen, a precursor or a large ligand, or was on Mo or a silicide.", "In all 26 whole reactions that were checked against tabulated enthalpies (of metal halides, carbonyls and RuO₄), all four methods put the way from the gaseous precursor to the film too far uphill, by a mean 1.6 to 1.9 eV a molecule (47% to 57% of the mean size). Their spread doesn't show this error, and how it's shared among the steps is unknown.", "That check is of clean faces. Among spectators only two values were checked, water's binding among O on Ru and CO's barrier to burning among O on Rh (with 0.44 of a layer, against the measured 0.5), and the mean absolute error was 0.18 eV (20% of the mean size) in rev-vdW-DF2, 0.33 (37%) in r²SCAN+rVV10, 0.18 (21%) in optB88-vdW and 0.27 (30%) in RPBE. These are too few for a pass.", "A lower arrangement may exist. A fragment that is no step's reactant has seldom had such a start.", "Of 161 random states and tops on covered faces, a search twice as long from another seed found one lower by over 0.1 eV for 29 (18%), by 1.12 eV at most, and only a higher one for 25. It found one for 1 of the 2 that had none.", "In 14 random cases with no spin in the narrower cells, VASP's r²SCAN+rVV10 gave the saddles' heights over their two ends within 0.008 eV of this program's on average (1.0% of their mean size), and 0.04 eV at worst."], "outcome": "The top is a saddle that was converged on DFT's forces, with a negative curvature along its mode. DFT relaxations from its two sides gave the structures before and after it. Those could stop at 0.05 eV/Å, so either may be a shelf and no true minimum.", "top_above_the_reactants_eV": {"covered": {"rev-vdW-DF2": 0.21, "r²SCAN+rVV10": 0.32, "optB88-vdW": 0.19, "RPBE": 0.18, "range": "0.14 eV, 62% of their mean size (0.13 eV without RPBE)"}, "clean": {"rev-vdW-DF2": 0.39, "r²SCAN+rVV10": 0.47, "optB88-vdW": 0.39, "RPBE": 0.39}}, "top_above_the_free_molecule_eV": {"covered": {"rev-vdW-DF2": -0.76, "r²SCAN+rVV10": -0.83, "optB88-vdW": -0.95, "RPBE": 0.02, "range": "0.97 eV, 152% of their mean size (0.19 eV without RPBE)", "signs": "too near zero to tell"}, "clean": {"rev-vdW-DF2": -1.1, "r²SCAN+rVV10": -1.23, "optB88-vdW": -1.05, "RPBE": -0.42}}, "top_above_the_products_eV": {"covered": {"rev-vdW-DF2": 1.57, "r²SCAN+rVV10": 1.75, "optB88-vdW": 1.43, "RPBE": 1.77, "range": "0.34 eV, 21% of their mean size (0.32 eV without RPBE)"}}, "reaction_energy_eV": {"covered": {"rev-vdW-DF2": -1.35, "r²SCAN+rVV10": -1.43, "optB88-vdW": -1.24, "RPBE": -1.59, "range": "0.35 eV, 25% of their mean size (0.19 eV without RPBE)", "signs": "agree"}}, "rise_of_the_top_from_the_clean_face_eV": {"rev-vdW-DF2": 0.34, "r²SCAN+rVV10": 0.4, "optB88-vdW": 0.1, "RPBE": 0.44, "range": "0.34 eV, 106% of their mean size (0.30 eV without RPBE)", "signs": "agree"}, "rates": {"about": "By transition-state theory, at kT/h over the highest in free energy of the top and the two sides, with no tunnelling, diffusion or count of equivalent paths. Where two fragments meet, a constant is per site, and is to be multiplied by both coverages. The adsorbate's atoms vibrate harmonically on a rigid slab, with imaginary modes and those under 50 cm⁻¹ raised to that, which understates the entropy of what is loosely bound. They leave out the layer's own vibrations and the entropy of its arrangements.", "°C": [200, 300, 400], "forward": {"rev-vdW-DF2_zero_point_change_to_the_top_eV": -0.04, "rev-vdW-DF2_prefactor_over_the_top_at_300_°C_per_s": "3.0e+12", "log10_rate_constant_per_s": {"rev-vdW-DF2": [10.5, 10.9, 11.2], "r²SCAN+rVV10": [9.5, 10.0, 10.4], "optB88-vdW": [10.8, 11.1, 11.3], "RPBE": [10.9, 11.2, 11.4], "range": [1.4, 1.2, 1.0], "range_without_RPBE": [1.3, 1.1, 0.9]}}, "backward": {"rev-vdW-DF2_zero_point_change_to_the_top_eV": -0.03, "rev-vdW-DF2_prefactor_over_the_top_at_300_°C_per_s": "1.6e+12", "log10_rate_constant_per_s": {"rev-vdW-DF2": [-4.2, -1.4, 0.7], "r²SCAN+rVV10": [-6.1, -2.9, -0.7], "optB88-vdW": [-2.8, -0.2, 1.7], "RPBE": [-6.4, -3.2, -0.9], "range": [3.6, 3.0, 2.6], "range_without_RPBE": [3.3, 2.7, 2.4]}}, "from_the_gas": {"about": "Of an ideal gas that is trapped at every collision, and then either leaves or takes this step, on 15 sites a nm². It assumes a free way to where the path begins, which may be a ready hole in the layer, so the real chance may be orders of magnitude lower.", "collisions_per_site_and_s_at_10_Pa": [11000.0, 9600.0, 8900.0], "log10_chance_per_collision_if_the_way_in_is_free": {"rev-vdW-DF2": [0.0, -0.2, -0.7], "r²SCAN+rVV10": [0.0, -0.1, -0.4], "optB88-vdW": [0.0, 0.0, -0.1], "RPBE": [-6.9, -6.7, -6.5], "range": [6.9, 6.7, 6.4], "range_without_RPBE": [0.0, 0.2, 0.6]}}}, "in_rev-vdW-DF2": {"apart": {"AlH(CH3)2*": "H to 1 Al; Al to a spectator's F", "Al(CH3)2*": "no bond to the slab; Al to a spectator's F (×2)", "H*": "H to 1 Al and 1 Ti"}, "along_the_path": {"before": {"eV_against_the_top_on_the_structures_mesh": -0.21, "parting_Al1–H10_Å": 1.76, "bonded": "H to 1 Al; Al to a spectator's F"}, "top": {"eV_against_the_top_on_the_structures_mesh": 0.0, "parting_Al1–H10_Å": 2.32, "bonded": "H to 1 Al; Al to a spectator's F (×2)"}, "after": {"eV_against_the_top_on_the_structures_mesh": -0.36, "parting_Al1–H10_Å": 3.44, "bonded": "H to 2 Al; Al to a spectator's F (×2)"}}, "at_the_top": {"bonds_to_the_slab_Å": {"H10–Al(s)": [1.73]}, "own_bonds_Å": {"Al1–C2": 1.95, "Al1–C6": 1.96}, "bader_charge_e": 0.18, "bader_charges_e": {"Al1": 2.34, "C2": -0.71, "C6": -0.7}, "work_function_eV": {"the_layer_alone": 4.83, "with_it": 4.84}, "wavenumbers_cm-1": "68 100 114 133 138 152 158 188 240 502 555 596 654 697 705 716 804 1188 1192 1263 1404 1406 1410 1414 2937 2938 3005 3006 3026 3038", "to_the_nearest_spectators_Å": ["Al1–F(l) 1.94", "Al1–F(l) 2.03", "H9–F(l) 2.43"], "structure_Å": "Al1 0.00 0.00 2.28; C2 1.72 -0.18 3.18; H3 2.17 -1.17 3.05; H4 1.55 -0.04 4.26; H5 2.45 0.58 2.87; C6 -1.84 -0.23 2.90; H7 -1.93 -1.18 3.47; H8 -2.14 0.59 3.57; H9 -2.57 -0.28 2.09; H10 0.58 0.79 0.18; Al(s) 1.63 1.77 -0.79; F(l) -0.07 1.92 2.04; F(l) -0.01 -1.79 1.32; F(l) -3.11 0.04 -0.26"}}, "notes": ["AlH(CH3)2* is bound differently on the clean face (Al to 2 Al and 1 Ti; C to 1 Al; H to 1 Al), so the two faces' values are of unlike states.", "The two faces' tops are bound in unlike ways, so their difference includes a change of path."], "doubts": ["The barrier to getting through the layer from the gas has no estimate here, and may be what limits this step.", "Some of these results are doubtful; see the notes after them."], "notes_on_the_results": {"doubts": ["AlH(CH3)2*, with the layer, moves an atom of the slab by about 1.86 Å, so it doesn't simply lie on the face as that was cut.", "In rev-vdW-DF2 2 of 6 starts of AlH(CH3)2* didn't stay as they were. The lowest of those moved an atom of the surface by 1.9 Å, 0.21 eV below the given state, which may be short-lived.", "In rev-vdW-DF2 2 of 6 starts of AlH(CH3)2* on the clean face didn't stay as they were. The lowest of those became AlH(CH3)* + CH3*, 0.03 eV below the given state, which may be short-lived.", "Al(CH3)2*, with the layer, moves an atom of the slab by about 1.72 Å, so it doesn't simply lie on the face as that was cut.", "H*, with the layer, moves an atom of the slab by about 1.3 Å, so it doesn't simply lie on the face as that was cut.", "On a rigid slab the saddle has no imaginary mode, so its lowest one is left out of the rates.", "The top, with the layer, moves an atom of the slab by about 1.75 Å, so it doesn't simply lie on the face as that was cut."]}, "run_times": ["a search for a fragment's layers with the learned potential PET-MAD (114 atoms): 4,804 s on 16 vCPUs (AMD EPYC).", "anneals by molecular dynamics, and relaxations with a learned potential, and not DFT (105 atoms): 137 s on one shared H100.", "relaxations with a learned potential, and not DFT (105 atoms): 3 s on one shared H100.", "rev-vdW-DF2 relaxation of a slab in our DFT code, 5 runs (105 atoms): 86 to 153 s each on 16 vCPUs (AMD EPYC, Intel Xeon).", "rev-vdW-DF2 single point on a slab in our DFT code, with a search for lower electronic states, 4 runs (105 to 115 atoms): 20 to 433 s each on 16 vCPUs (AMD EPYC, Intel Xeon).", "a search for a fragment's poses with the learned potential PET-MAD (94 atoms): 1,845 s on 16 vCPUs (Intel Xeon).", "a search for a step's saddles with the learned potential PET-MAD, 2 runs (94 to 115 atoms): 968 to 2,451 s each on 16 vCPUs (AMD EPYC, Intel Xeon).", "a search for a fragment's poses among spectators with the learned potential PET-MAD (115 atoms): 1,660 s on 16 vCPUs (AMD EPYC).", "rev-vdW-DF2 search for a saddle and its ends in our DFT code, with the learned potential PET-MAD choosing the steps (115 atoms): 1,111 s on 16 vCPUs (AMD EPYC).", "r²SCAN+rVV10 single point on a slab in our DFT code, with a search for lower electronic states, 2 runs (105 to 115 atoms): 124 to 279 s each on 16 vCPUs (AMD EPYC, Intel Xeon).", "optB88-vdW single point on a slab in our DFT code, with a search for lower electronic states, 2 runs (105 to 115 atoms): 43 to 79 s each on 16 vCPUs (AMD EPYC, Intel Xeon).", "RPBE single point on a slab in our DFT code, with a search for lower electronic states, 2 runs (105 to 115 atoms): 44 to 46 s each on 16 vCPUs (AMD EPYC).", "rev-vdW-DF2 force constants of an adsorbate by finite differences in our DFT code, 2 runs (115 atoms): 374 to 460 s each on 16 vCPUs (AMD EPYC)."]}